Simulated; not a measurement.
{"film": "amorphous In–Ga–Zn oxide (In:Ga:Zn = 5:1:6)", "defect": "one added F", "series": "Added F atoms in amorphous In–Ga–Zn oxide (In:Ga:Zn = 5:1:6), from site to site", "method": "Plane-wave PAW DFT in our DFT code, at the one k-point (¼, ¼, ¼) and at the film's own fixed lattice. r²SCAN found the structures, with the middle of a smooth cutoff at 330 eV in the searches and then at 540 eV. HSE06, DD-PBE0 and HISS are single points at those structures, at 510 eV. DD-PBE0 has 1/ε∞ = 0.256 of exact exchange, by the film's calculated ε∞, and HISS is a double range-separated hybrid. An even number of electrons was relaxed without spin, and then tested for a lower magnetic state in r²SCAN, but not in the hybrids. \"HSE06, relaxed\" is no single point, but has each structure converged again in HSE06. At each charge DFT relaxed starting structures about the site. Where a first round of those gave a form of the wanted sort, with an even number of electrons, a learned potential proposed more. The lowest form of that sort was taken, which needn't be the lowest in the cell. Where hops were searched, it then settled, step by step, into any lower minimum that it reaches with its charge kept, either over less than 0.2 eV or, if that minimum is no hop away, by a way no higher than its lowest hop. The film wasn't annealed about it. Only the ion F⁻ was searched, between the film's atoms or in the place of an O that it pushes out. The first starts lay within about 3.5 Å of the chosen O, and were followed wherever they relaxed to. A formation energy has the Fermi level at the same method's conduction edge, counts F from ½F₂ at rest, and has Kumagai and Oba's correction for a charge's images. The edges are from a 2×2×2 mesh through Γ. Electrons that spread over more than a quarter of the atoms are the band's, and give no value. Atoms' charges and spins, lengths and harmonic wavenumbers are r²SCAN's, the last with all but the defect's own atoms held. A free energy adds the ideal gases, those atoms' modes and an O₂'s spin states, less the chosen O's three modes for each O of the film that those atoms include or replace, and no other change in the film's vibrations or edges. To see whether the glass itself had relaxed, each of r²SCAN's forms was undone and relaxed, which can miss a gain. A form one hop away wasn't, and may include one. It's the end of a hop that was recorded, and others may end lower. In, Ga and Zn count as bonded to O, F or N within 2.65, 2.35 and 2.5 Å, and to Cl within 0.35 more. Two anions are bonded within 2.1 Å, or 2.3 with Cl. A metal's count of O leaves out an added O₂. Its bond to O is broken or made if it passes that length by 0.15 Å on both sides. Coordinates are in Å from the middle of the defect's anions, or from the O that has most of a lone hole, as are a form's distances to the chosen site and to other forms. The film's change leaves out any atom that is added or taken out, with its bonds.", "film's_making": "The film is modelled by 7 cubic, periodic and stoichiometric cells of 162 atoms, with no surface and no hydrogen of their own. A learned potential cooled each from a melt, at 10 K/ps from 1,900 to 700 K, at no pressure. 1 more of this film's cells was dropped for beginning to crystallise. r²SCAN relaxed the cells to zero pressure, though a cube keeps a shear stress of about 1 GPa, and aged them: it put a vacancy (neutral, and +2) or a proton at each O, or a hydride beside each metal atom, relaxed, undid that and relaxed again, and kept any form that was over 0.04 eV lower with no O–O or metal–metal bond. A wider search can still find lower ones. A sputtered or ALD film isn't made so, and its structure may differ.", "known_errors": "At 30 sites of ten such defects in three compositions, r²SCAN's search was repeated with up to twice the starts and other random shakes. Of their 55 forms, 51 kept their energy within 0.05 eV. The other four differed by 0.3 to 0.5 eV (20 to 35% of r²SCAN's mean gap), two each way, so a search can miss a lower form. In cells four times as large, relaxed again in r²SCAN at the lower cutoff and with no new search, 55 formation energies moved by 0.13 eV, and 39 levels by 0.12 (root mean squares; both about 9% of that gap). Those of charged added O, of two holes and of two trapped electrons moved by up to 0.5. At the same structures, 16 r²SCAN levels differed in VASP by 0.04 eV, and 47 formation energies by 0.08 (root mean squares; 3 and 6% of that gap).", "lab_check": "No energy or level of this defect in an amorphous film was compared with a measurement, so those and their trends with composition are unchecked. In crystals, the enthalpies of making ZnF₂ and GaF₃ from their metals' oxides and F₂, with O₂ given off, were compared with measured ones, at 298 K and with r²SCAN's harmonic modes. HSE06's were 2.5% off (0.05 eV for each F; a root mean square), within our bar of 0.2 eV, r²SCAN's and DD-PBE0's 3%, and HISS's 6%. HSE06's gap of amorphous InGaZnO₄ is 21% under measured ones, and DD-PBE0's and HISS's are 8 to 9% over.", "cell": {"atoms": "In30 Ga6 Zn36 O90", "side_Å": 12.75, "film's_density_g/cm³": 6.14}, "site": "cell 4, site 151, an O that was chosen at random, apart from its cell's others", "cell's_gap_eV": {"r²SCAN": 1.13, "HSE06": 2.22, "DD-PBE0": 2.97, "HISS": 3.11, "HSE06, relaxed": 2.28}, "calculated_static_permittivity_in_the_correction": 13.6, "charges": [{"charge": "−1", "starting_structures": "54", "it_is": "a fluoride ion", "its_anions": [{"atom": "F", "its_metals_(and_how_many_O_each_has)": "Ga at 2.02 Å (4 O), In at 2.32 Å (5 O), Zn at 2.46 Å (4 O)", "Bader_charge_e": -0.81}], "from_the_chosen_site_Å": 3.17, "film's_change": {"furthest_move": "O by 0.95 Å", "move_over_0.5_Å": "2 O and 1 In", "bonds_broken": "2 In–O and 1 Zn–O", "bonds_made": "1 In–O and 1 Zn–O"}, "atoms_within_3.5_Å_xyz": "F 0.00 0.00 0.00; Ga -0.97 -0.39 -1.73; In -0.41 2.29 0.00; Zn -1.12 -2.00 0.90; O -1.74 1.37 -1.32; O -1.11 -2.14 -1.08; O 1.59 1.94 -0.91; Zn 2.18 1.39 0.83; O -2.61 -0.73 1.06; O 0.49 -0.31 -2.95; O 0.75 -2.78 1.04; O 2.75 -1.09 -1.06; O 2.59 -0.14 1.88; O -1.89 2.04 1.62; O 0.85 2.66 1.63; In 2.59 -1.94 0.81; Zn -3.19 1.11 0.17; In 2.45 0.70 -2.29", "its_own_atoms'_wavenumbers_cm⁻¹": [305, 290, 206], "formation_energy_eV": {"r²SCAN": -3.16, "HSE06": -3.11, "DD-PBE0": -3.45, "HISS": -3.72, "HSE06, relaxed": -3.13}, "of_which_the_images'_correction_in_r²SCAN_eV": 0.1, "to_add_for_a_free_energy_eV": {"against": "1 bar of F₂", "100 °C": 0.32}}], "notes": ["At charge −1, the film doesn't go back once the defect is undone, but in r²SCAN stays 0.18 eV over where it began."], "note_on_the_runs": "A run of rough relaxations has up to four, with the time of all and the steps of the longest.", "run_times": ["rough r²SCAN relaxations of a search, in our DFT code, 16 runs (162 to 163 atoms): 86 to 1,511 s each on 4 vCPUs (AMD EPYC, Intel Xeon).", "relaxations with a learned potential, and not DFT (163 atoms): 6 s on one shared H100.", "r²SCAN relaxation and single point, in our DFT code, 2 runs (162 to 163 atoms): 205 to 232 s each on 8 vCPUs (AMD EPYC, Intel Xeon).", "single points in HSE06, DD-PBE0, HISS, with the search for lower states, in our DFT code (163 atoms): 44 s on one H100.", "HSE06 relaxation and single point, in our DFT code (163 atoms): 22 s on one H100.", "r²SCAN force constants by finite differences, in our DFT code, 2 runs (162 to 163 atoms): 152 to 310 s each on 8 vCPUs (AMD EPYC, Intel Xeon).", "the molecule F₂ in each method, with its modes, in our DFT code (2 atoms): 209 s on 8 vCPUs (AMD EPYC 9755).", "rough r²SCAN relaxations of a search, in our DFT code (162 atoms): 12 s on one H200.", "r²SCAN relaxation and single point, in our DFT code (162 atoms): 12 s on one H200.", "single points in HSE06, DD-PBE0, HISS, with the search for lower states, in our DFT code (162 atoms): 39 s on one H200.", "HSE06 relaxation and single point, in our DFT code (162 atoms): 19 s on one H200.", "single points in r²SCAN, HSE06, DD-PBE0, HISS, with the search for lower states, in our DFT code (162 atoms): 144 s on one H200.", "single points in HSE06, with the search for lower states, in our DFT code (162 atoms): 42 s on one H200."]}